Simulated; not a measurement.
{"material": "amorphous SiO₂/largely crystalline HfO₂ with an oxide layer of 50% Sc and 50% Tc", "family": "dipole layers between amorphous silica and largely crystalline hafnia", "design": {"dopant": "Sc", "codopant": "Tc", "share": 50}, "added_cations_1e14_per_cm2": {"Sc": 3.63, "Tc": 3.63}, "method": "Learned potentials made this structure. NEP89 quenched the two films, and PET-MAD relaxed them, and then, with every mass set to 25 u, melted the middle of the stack at 5000 K, held it at 3200 K for 4.5 ps, cooled it to 1400 K in 9 ps and then to 100 K, and relaxed it. r²SCAN at 500 eV (PAW, Γ point, dipole correction) then relaxed it for up to 12 steps, towards 0.12 eV/Å. Atoms tagged 0 stayed where the potentials put them, and those tagged 2 moved as one body. The undoped stacks' and crystalline oxides' values were calculated beforehand in the DFT code, with the same PAW files. A threshold shift is the vacuum step of a blank, which is the same stack with a layer of HfO₂, less this stack's. In trials with Tc alone, no chain of bonds joined the silica to the hafnia in 8 of 11 cells. The shift of such a cell is that of two separate faces with the oxide between them, and not of a bonded gate stack.", "check_against_measurements": "This method missed its check: for six elements, differences between mean shifts were 0.32 V off, where 0.25 was allowed and predicting no change gives 0.44. That supports a large change's direction, and not its size. The other quantities are unchecked. Measured with Sc alone, in other stacks: −0.05 V for a whole film of its oxide, with fixed charge taken out (Adachi et al., ECS Transactions 11(4), 157, 2007). No measured shift was compared for Tc.", "limits": "There is no silicon channel, gate metal or fixed charge, and the layer was put at the interface by hand. The potentials have no explicit long-range electrostatics. PET-MAD's energies favour large dipoles more than r²SCAN's do, so it probably exaggerates differences between layers. The slab's free faces can set its gap. The melt's height is fixed by an assumed volume for each oxide, which the added thickness mostly repeats.", "note": "This is one small glass. Its step scatters from glass to glass by 0.6 to 1.2 V, depending on the layer, so only the mean of many is a prediction. A state's shares are as the DFT code divides it among the atoms, and another division would give other shares.", "zero_of_the_shifts": "The blank only adds HfO₂ to HfO₂, which should shift nothing, yet its vacuum step lies 0.26 ± 0.05 V from that of the stack with no layer, for an unknown cause. So the zero of these shifts is unsure by about that much, and those from the blank were mostly more negative than the measured ones. This layer's mean shift is negative from the blank and positive from the stack with no layer, so the calculation doesn't show which way it moves a threshold.", "threshold_shift_of_all_cells_V": {"mean": -0.241, "standard_error": 0.084, "cells": 105, "mean_from_the_stack_with_no_layer": 0.039}, "r2SCAN": {"vacuum_step_hafnia_less_silica_eV": -0.666, "slab_gap_eV": 0.604, "highest_filled_state_shares": {"Si": 0.0, "O": 0.95, "Hf": 0.04, "Sc": 0.0, "Tc": 0.0}, "lowest_empty_state_shares": {"Si": 0.0, "O": 0.43, "Hf": 0.04, "Sc": 0.0, "Tc": 0.53}, "threshold_shift_V": -1.175, "largest_force_left_eV_per_angstrom": 0.1, "dopants": {"Sc": {"effective_coordination_number": 4.9, "oxygen_bond_angstrom": 2.068, "share_of_its_oxygens_on_Si": 0.28, "share_of_its_oxygens_on_Hf": 0.56}, "Tc": {"effective_coordination_number": 4.1, "oxygen_bond_angstrom": 1.736, "share_of_its_oxygens_on_Si": 0.06, "share_of_its_oxygens_on_Hf": 0.47}}, "Si_O_Si_bridges": 45, "oxygens_on_one_Si": 6, "O_O_bonds": 0}, "structure_from_the_learned_potentials": {"cell_angstrom": [10.5, 10.5, 31.0], "elements": "Si O O O O Si Si O O O Si O Si O O Si Si O Si Si O O O O O O O Si O O Si O O O O O O O Si O Si Si O O Si O Si O O O O Si O O O O Si O O O Si O O Si O O Si O O Si Si Si O O O O Hf O O Hf Hf O O O O O Hf O O O O O Hf O O O Hf O O O O O O Hf O O Hf Hf Hf O O O O O Hf O O Hf Hf Hf O O Hf O O Hf O O O O Hf Hf O O Hf O Hf O Hf Hf O Hf Hf O O O O Sc Sc Sc O O O Tc O Sc O O O Tc O O O O O Tc Tc O O O O O", "tags": "1111101001001000110101010100110100111100100110101001001000011110010110111121112112111211121211222122111121221212211111122222212121221122221222221111111111111111111111111111", "positions_angstrom": [[1.597, 6.19, 14.711], [6.039, 8.255, 12.426], [1.199, 6.784, 11.652], [9.6, 5.564, 10.98], [7.332, 9.19, 17.915], [1.683, 9.349, 6.173], [9.187, 6.744, 9.931], [3.358, 4.165, 8.769], [4.925, 0.256, 5.93], [8.321, 7.778, 10.893], [9.61, 0.079, 6.357], [5.833, 0.377, 8.397], [3.626, 1.492, 11.642], [0.012, 7.313, 9.049], [5.95, 8.423, 5.601], [5.747, 9.278, 8.667], [8.646, 2.041, 10.219], [6.472, 3.473, 13.256], [7.364, 8.308, 6.445], [8.043, 3.226, 12.782], [2.105, 6.207, 8.016], [1.009, 4.169, 12.526], [8.967, 1.576, 6.179], [8.441, 1.71, 13.259], [4.511, 8.769, 7.722], [5.369, 8.888, 10.14], [7.072, 8.589, 8.028], [4.584, 9.181, 6.128], [8.104, 0.645, 10.895], [2.002, 1.365, 12.064], [1.116, 0.447, 8.478], [3.959, 2.643, 12.712], [8.209, 4.13, 6.869], [3.106, 8.949, 5.45], [8.876, 4.367, 13.522], [1.708, 4.663, 15.302], [8.046, 3.242, 11.157], [4.536, 0.156, 11.87], [8.014, 2.541, 7.101], [8.266, 6.064, 8.77], [7.662, 8.041, 12.397], [0.682, 6.831, 7.644], [0.907, 7.991, 6.566], [10.302, 0.088, 12.28], [4.861, 9.066, 11.652], [1.533, 2.036, 8.463], [8.706, 0.337, 12.398], [8.243, 2.182, 8.673], [1.353, 4.806, 10.01], [2.145, 10.183, 7.485], [6.48, 2.259, 6.693], [0.707, 0.86, 11.212], [10.131, 0.107, 7.915], [10.202, 5.732, 6.989], [5.464, 0.6, 17.001], [7.892, 6.78, 6.276], [8.597, 5.654, 7.22], [3.987, 2.076, 7.503], [8.492, 9.428, 6.038], [8.086, 6.872, 13.421], [0.637, 5.242, 11.387], [3.465, 6.218, 10.593], [10.263, 2.014, 10.523], [5.31, 1.259, 7.134], [0.48, 10.253, 5.479], [3.627, 1.904, 10.085], [3.064, 2.584, 8.701], [1.24, 10.42, 10.006], [3.45, 8.363, 12.013], [2.675, 5.5, 9.336], [2.771, 6.906, 11.97], [9.044, 5.841, 14.255], [6.245, 8.859, 15.343], [9.045, 0.23, 19.917], [1.97, 9.3, 23.736], [6.36, 6.486, 17.309], [3.712, 4.261, 19.975], [3.995, 3.53, 15.013], [8.968, 9.3, 23.735], [5.377, 6.926, 21.512], [0.213, 9.387, 20.148], [3.72, 8.974, 25.549], [3.647, 7.874, 21.463], [4.378, 8.521, 17.545], [0.198, 0.118, 21.904], [1.966, 1.327, 23.535], [1.996, 6.824, 21.354], [6.162, 0.688, 19.612], [1.9, 5.184, 20.063], [5.469, 4.048, 23.735], [3.849, 0.26, 21.923], [8.97, 4.052, 23.738], [5.465, 1.546, 21.355], [0.085, 6.372, 14.124], [3.719, 1.281, 25.489], [0.218, 6.533, 25.5], [3.721, 10.413, 24.018], [0.529, 2.61, 21.235], [7.219, 6.532, 25.494], [1.97, 4.052, 23.733], [7.152, 2.651, 21.735], [1.612, 7.864, 19.436], [0.282, 7.943, 21.629], [7.368, 9.497, 20.155], [0.222, 3.722, 25.548], [3.488, 2.644, 21.116], [5.469, 7.827, 25.125], [0.218, 10.415, 24.019], [2.341, 8.152, 17.595], [7.218, 3.722, 25.55], [0.026, 5.406, 21.849], [0.218, 8.975, 25.548], [8.967, 1.328, 23.538], [0.515, 1.636, 17.546], [0.051, 4.25, 20.169], [2.552, 10.096, 16.5], [7.23, 0.148, 21.874], [8.905, 6.868, 21.405], [1.583, 3.421, 16.943], [8.968, 7.828, 25.126], [8.97, 6.579, 23.541], [3.72, 6.532, 25.497], [5.468, 2.576, 25.124], [5.467, 1.327, 23.539], [0.219, 1.282, 25.491], [2.068, 1.203, 21.394], [7.217, 8.973, 25.549], [5.71, 8.143, 19.675], [5.467, 6.575, 23.541], [8.919, 3.043, 20.063], [8.969, 2.576, 25.124], [1.968, 7.829, 25.129], [6.338, 2.865, 15.935], [7.204, 5.498, 21.867], [0.219, 5.167, 24.026], [5.47, 9.298, 23.733], [3.72, 5.165, 24.024], [7.22, 1.28, 25.496], [8.996, 1.577, 21.418], [7.22, 5.164, 24.023], [1.968, 6.579, 23.544], [1.969, 2.576, 25.121], [7.22, 10.414, 24.022], [3.719, 3.722, 25.549], [2.778, 6.328, 13.533], [7.336, 3.805, 18.161], [3.082, 3.438, 18.173], [8.682, 5.092, 17.664], [2.16, 3.112, 13.761], [6.144, 2.222, 18.178], [3.806, 5.355, 21.854], [3.516, 6.344, 18.114], [8.134, 9.482, 12.996], [0.917, 0.226, 16.57], [0.424, 9.386, 17.656], [7.248, 4.145, 20.338], [0.071, 10.453, 15.162], [8.882, 5.581, 19.741], [0.077, 4.3, 17.982], [5.16, 7.078, 18.308], [7.164, 8.027, 21.644], [8.968, 8.235, 19.869], [5.306, 5.719, 19.772], [5.25, 1.037, 14.376], [1.819, 7.207, 15.954], [6.716, 9.983, 16.498], [5.412, 2.697, 14.512], [7.97, 0.442, 15.906], [1.747, 0.144, 19.789], [8.675, 5.662, 15.797], [1.698, 2.049, 15.414], [5.482, 3.121, 19.817]]}, "structure_after_r2SCAN": {"cell_angstrom": [10.5, 10.5, 31.0], "elements": "Si O O O O Si Si O O O Si O Si O O Si Si O Si Si O O O O O O O Si O O Si O O O O O O O Si O Si Si O O Si O Si O O O O Si O O O O Si O O O Si O O Si O O Si O O Si Si Si O O O O Hf O O Hf Hf O O O O O Hf O O O O O Hf O O O Hf O O O O O O Hf O O Hf Hf Hf O O O O O Hf O O Hf Hf Hf O O Hf O O Hf O O O O Hf Hf O O Hf O Hf O Hf Hf O Hf Hf O O O O Sc Sc Sc O O O Tc O Sc O O O Tc O O O O O Tc Tc O O O O O", "tags": "1111101001001000110101010100110100111100100110101001001000011110010110111121112112111211121211222122111121221212211111122222212121221122221222221111111111111111111111111111", "positions_angstrom": [[1.606, 6.2, 14.592], [6.043, 8.267, 12.409], [1.219, 6.838, 11.579], [9.589, 5.619, 10.984], [7.422, 9.332, 17.621], [1.683, 9.349, 6.173], [9.172, 6.778, 9.919], [3.358, 4.165, 8.769], [4.925, 0.256, 5.93], [8.317, 7.824, 10.87], [9.61, 0.079, 6.357], [5.833, 0.377, 8.397], [3.642, 1.499, 11.607], [0.012, 7.313, 9.049], [5.95, 8.423, 5.601], [5.747, 9.278, 8.667], [8.677, 2.052, 10.201], [6.469, 3.556, 13.081], [7.364, 8.308, 6.445], [8.06, 3.278, 12.707], [2.105, 6.207, 8.016], [0.992, 4.216, 12.473], [8.967, 1.576, 6.179], [8.449, 1.768, 13.194], [4.511, 8.769, 7.722], [5.372, 8.906, 10.14], [7.072, 8.589, 8.028], [4.584, 9.181, 6.128], [8.127, 0.663, 10.875], [2.026, 1.383, 12.042], [1.116, 0.447, 8.478], [3.99, 2.722, 12.593], [8.209, 4.13, 6.869], [3.106, 8.949, 5.45], [8.877, 4.398, 13.487], [1.727, 4.688, 15.199], [8.099, 3.288, 11.089], [4.549, 0.178, 11.874], [8.014, 2.541, 7.101], [8.266, 6.064, 8.77], [7.667, 8.074, 12.38], [0.682, 6.831, 7.644], [0.907, 7.991, 6.566], [10.316, 0.1, 12.277], [4.872, 9.089, 11.65], [1.533, 2.036, 8.463], [8.718, 0.369, 12.384], [8.243, 2.182, 8.673], [1.338, 4.825, 9.989], [2.145, 10.183, 7.485], [6.48, 2.259, 6.693], [0.723, 0.86, 11.205], [10.131, 0.107, 7.915], [10.202, 5.732, 6.989], [5.456, 0.72, 16.818], [7.892, 6.78, 6.276], [8.597, 5.654, 7.22], [3.987, 2.076, 7.503], [8.492, 9.428, 6.038], [8.092, 6.906, 13.403], [0.627, 5.301, 11.353], [3.488, 6.213, 10.571], [10.292, 2.013, 10.508], [5.31, 1.259, 7.134], [0.48, 10.253, 5.479], [3.642, 1.875, 10.052], [3.064, 2.584, 8.701], [1.255, 10.414, 10.003], [3.454, 8.39, 11.976], [2.675, 5.5, 9.336], [2.788, 6.932, 11.91], [9.071, 5.873, 14.2], [6.118, 8.985, 15.153], [9.204, 0.206, 19.634], [2.158, 9.254, 23.462], [6.259, 6.648, 16.906], [3.906, 4.231, 19.856], [3.99, 3.702, 14.865], [9.157, 9.254, 23.461], [5.562, 6.911, 21.239], [0.327, 9.344, 19.895], [3.908, 8.927, 25.275], [3.796, 7.797, 21.125], [4.38, 8.672, 17.441], [0.371, 0.061, 21.621], [2.154, 1.281, 23.261], [2.115, 6.782, 21.092], [6.234, 0.726, 19.349], [2.113, 5.136, 19.769], [5.657, 4.002, 23.461], [4.043, 0.199, 21.65], [9.158, 4.005, 23.464], [5.67, 1.508, 21.141], [0.106, 6.392, 13.996], [3.907, 1.235, 25.215], [0.406, 6.487, 25.226], [3.909, 10.366, 23.744], [0.728, 2.538, 20.986], [7.408, 6.486, 25.22], [2.159, 4.005, 23.459], [7.435, 2.596, 21.504], [1.674, 7.787, 19.168], [0.42, 7.906, 21.373], [7.505, 9.529, 19.84], [0.41, 3.676, 25.274], [3.591, 2.558, 20.837], [5.657, 7.781, 24.851], [0.406, 10.368, 23.745], [2.373, 8.233, 17.382], [7.406, 3.676, 25.276], [0.242, 5.375, 21.577], [0.407, 8.929, 25.274], [9.155, 1.282, 23.264], [0.913, 1.685, 17.502], [0.282, 4.183, 19.944], [2.6, 10.094, 16.116], [7.384, 0.11, 21.585], [9.053, 6.84, 21.117], [1.993, 3.43, 16.8], [9.157, 7.782, 24.852], [9.159, 6.533, 23.267], [3.909, 6.485, 25.223], [5.657, 2.53, 24.85], [5.655, 1.281, 23.264], [0.407, 1.235, 25.217], [2.258, 1.08, 21.131], [7.406, 8.927, 25.275], [5.893, 8.125, 19.362], [5.655, 6.529, 23.267], [9.16, 2.989, 19.73], [9.158, 2.53, 24.85], [2.156, 7.783, 24.855], [6.342, 3.007, 15.744], [7.369, 5.483, 21.565], [0.408, 5.12, 23.752], [5.658, 9.252, 23.459], [3.908, 5.119, 23.75], [7.408, 1.234, 25.222], [9.212, 1.546, 21.142], [7.408, 5.117, 23.749], [2.156, 6.533, 23.27], [2.158, 2.53, 24.847], [7.409, 10.368, 23.748], [3.907, 3.676, 25.275], [2.804, 6.298, 13.435], [7.363, 3.762, 17.965], [3.691, 3.352, 17.883], [8.932, 4.824, 17.495], [2.211, 3.197, 13.634], [5.878, 2.416, 17.972], [4.022, 5.301, 21.61], [3.561, 6.378, 17.733], [8.131, 9.518, 12.974], [1.043, 0.326, 16.401], [0.52, 9.449, 17.435], [7.496, 4.057, 20.111], [-0.007, 10.795, 15.106], [9.106, 5.513, 19.466], [0.417, 4.215, 17.783], [5.145, 7.141, 18.041], [7.315, 8.01, 21.335], [9.094, 8.206, 19.579], [5.38, 5.762, 19.421], [5.204, 1.163, 14.274], [1.836, 7.266, 15.774], [6.694, 10.118, 16.251], [5.391, 2.823, 14.35], [7.903, 0.558, 15.554], [1.941, 0.008, 19.508], [8.786, 5.691, 15.758], [1.904, 2.08, 15.292], [5.68, 3.182, 19.813]]}, "run_times": ["melt and quench of 2 cells with the learned potential PET-MAD, 64 runs (172 atoms): 2,296 to 7,483 s each on 4 vCPUs (AMD EPYC, Intel Xeon).", "r²SCAN relaxation, 128 runs (172 atoms): 174 to 1,281 s each on 16 vCPUs (AMD EPYC, Intel Xeon).", "HSE06 single point, 4 runs (172 atoms): 741 to 2,002 s each on 16 vCPUs (AMD EPYC, Intel Xeon)."]}